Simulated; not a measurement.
{"formula": "EuIr2P2", "space_group": "P3_221", "property": "dielectric response", "method": {"name": "r²SCAN finite displacements for the vibrations and the Born charges, by forces and Berry phases, and PBEsol+U (U = 8.8 eV on Eu) perturbation theory for the electronic permittivity, at 0 K, in its magnetic order and averaged over that order's domains", "program": "dft", "known_error": "In our tests on magnetic insulators, nearly all with a U, PBEsol's electronic permittivity on its own structures was typically 17% above the measured one (17 crystals, whose mean errors ran from 5 to 40%), and in CrN, where it stood in as it does here, both permittivities were about 35% above those of one measured film."}, "notes": ["The indices and the reflectance, at normal incidence, hold well below the gap and above the vibrations, and the polarisability is by Clausius and Mossotti's relation. A single permittivity is a mean over directions, and the single index and the reflectance follow from the mean electronic permittivity. The principal indices are listed lowest first, and the birefringence is their spread.", "Tensors have x along a and y in the plane of a and b, and a Born tensor is that of the atom at its site's listed position, with a row for each direction of the field. An element's sites are numbered in the structure's order.", "The listed frequencies are harmonic, at Γ and transverse, with each degenerate set given once. Stability away from Γ wasn't calculated.", "The static permittivity is for a cell that keeps its shape, so it leaves out any part from a piezoelectric strain.", "The remaining notes are on the crystal's structure and ground state.", "r²SCAN can make the volume of a compound of divalent Eu 5% too small.", "r²SCAN puts europium's filled 4f states too high, so the real gap may be much wider than r²SCAN's.", "The ground state's band edges weren't searched for again with spin–orbit coupling, so its gap with that may be too wide. The ground state's two gaps alone don't show whether spin–orbit coupling has inverted the bands.", "With spin–orbit coupling a gap in r²SCAN is usually too narrow, unless the bands are inverted, so it needn't be nearer the real one than the gap without.", "r²SCAN can choose the wrong magnetic order, or give one to a crystal that really has none."], "caution": "Some of these results are doubtful; see the notes after them.", "values": {"static_permittivity": 49.5, "electronic_permittivity": 34.3, "ionic_permittivity": 15.2, "refractive_index": 5.86, "principal_refractive_indices": [5.611, 5.611, 6.324], "birefringence": 0.713, "reflectance_below_the_gap": 0.502, "electronic_polarisability_Å3_per_formula_unit": 20.0, "static_permittivity_tensor": [[43.6, 0, 0], [0, 43.6, 0], [0, 0, 61.3]], "electronic_permittivity_tensor": [[31.5, 0, 0], [0, 31.5, 0], [0, 0, 40.0]], "born_charges_e": [{"site": "Eu", "mean": 1.46, "tensor": [[2.03, 0, 0], [0, 1.01, 0.34], [0, 0.55, 1.36]]}, {"site": "Ir1", "mean": -4.54, "tensor": [[-5.34, 0, 0], [0, -3.68, 0.73], [0, 3.32, -4.58]]}, {"site": "Ir2", "mean": -6.03, "tensor": [[-5.26, 0, 0], [0, -6.1, -0.26], [0, 0.43, -6.73]]}, {"site": "P", "mean": 4.55, "tensor": [[4.69, 0.41, -0.08], [0.28, 3.99, 0.49], [-0.39, 0.15, 4.97]]}], "infrared_active_frequencies_cm-1": [85, 91, 92, 97, 97, 107, 114, 118, 126, 130, 148, 151, 174, 290, 305, 318, 334, 339, 344, 445, 460, 505], "permittivity_that_each_adds": [1.05, 1.01, 0.13, 2.17, 0.74, 0.76, 1.56, 0.8, 0.03, 0.02, 0.0, 0.17, 0.73, 0.06, 0.0, 0.17, 1.53, 1.9, 1.09, 0.64, 0.63, 0.02], "other_optical_frequencies_cm-1": [93, 108, 138, 283, 359, 496], "highest_polar_longitudinal_frequency_cm-1": 505}, "structure": {"cell": {"a": 6.679, "c": 7.08}, "sites": [["Eu", "3a", 0.3964, 0, "2/3"], ["Ir", "3a", 0.8687, 0, "2/3"], ["Ir", "3b", 0.4882, 0, "1/6"], ["P", "6c", 0.1194, 0.7797, 0.0433]], "relaxed_in": "r²SCAN", "starting_structure": "a calculated one from the Materials Project"}, "ground_state": {"method": "r²SCAN", "program": "dft", "energy_above_hull_meV_per_atom": 0, "magnetic_order": "antiferromagnetic"}, "notes_on_the_results": {"notes": ["Perturbation theory here doesn't take r²SCAN with spin, so the electronic permittivity is PBEsol+U's, on the same structure. HSE06 gave no electronic permittivity. One of its runs stopped before its end. So PBEsol stood in for HSE06, with a U of 8.8 eV on Eu. In our tests PBEsol+U's value was 8 to 34% above HSE06's in seven magnets, and 81% in one with a narrow gap, so it doesn't compare well with another crystal's in HSE06.", "Of the 15.2 that the ions add to the mean permittivity, 2.17 comes from the vibration at 97 cm⁻¹ (kinetic energy 71% Eu and 26% Ir), 1.90 from that at 339 cm⁻¹ (92% P) and 1.56 from that at 114 cm⁻¹ (83% Ir). The lowest vibration that adds 0.1 or more is at 85 cm⁻¹ (86% Eu and 12% Ir), and adds 1.05. The polar vibrations' mean frequency, weighted by what each adds and taken over inverse squares, is 129 cm⁻¹.", "The lowest optical vibration's kinetic energy is 86% Eu and 12% Ir, and the highest one's 98% P.", "Spin–orbit coupling may invert the bands, and these values, which leave it out, could then be far off.", "With so narrow a gap the electronic permittivity can be far off.", "For comparison, the crystal was relaxed again and calculated wholly in PBEsol, with a U of 8.8 eV on Eu. Its volume there is 0.8% smaller. Its gap on the k-mesh is then 0.48 eV. That gives a mean electronic permittivity of 32.85 and a static one of 47.4, with the lowest vibration at 84 cm⁻¹. That relaxation, and any run in PBEsol with phonons or Berry phases, count in this record's times, but not in its values."]}, "run_times": {"this_property": ["r²SCAN finite-difference Γ-point phonons with their ground state (30 atoms, 72 k-points, spin-polarised): 1.7 h on 16 vCPUs (AMD EPYC).", "r²SCAN single point with Berry-phase polarisation, 46 runs (30 atoms, 6×6×6 k-mesh, spin-polarised): 3.5 to 9.6 min each on 16 vCPUs, summing to 4.2 h.", "HSE06 single point (30 atoms, 24 k-points, spin-polarised): 4.8 min on 16 vCPUs (Intel Xeon).", "HSE06 DFPT permittivity and Born charges with their ground state, unfinished (30 atoms, 24 k-points, spin-polarised): 10 h on 32 vCPUs (AMD EPYC).", "PBEsol+U single point (30 atoms, 24 k-points, spin-polarised): 79 s on 4 vCPUs (AMD EPYC).", "PBEsol+U single point, 3 runs (30 atoms, spin-polarised): from 47 s (72 k-points) to 65 s (80 k-points) on 16 vCPUs (AMD EPYC), summing to 2.9 min.", "PBEsol+U single point with band energies, 6 runs (30 atoms, 72 k-points, spin-polarised): from 1.9 min (bands at 91 k-points) to 4.1 min (bands at 110 k-points) on 16 vCPUs (AMD EPYC), summing to 17 min.", "PBEsol+U DFPT permittivity and Born charges with their ground state (30 atoms, 72 k-points, 144-point k-mesh for the density and further k-points of its own for the field's response, spin-polarised): 28 min on 32 vCPUs (Intel Xeon).", "PBEsol+U relaxation (30 atoms, 45 k-points, spin-polarised, 5 steps): 73 s on 16 vCPUs (AMD EPYC).", "PBEsol+U DFPT Γ-point phonons, permittivity and Born charges with their ground state (30 atoms, 72 k-points, 144-point k-mesh for the density and further k-points of its own for the field's response, spin-polarised): 19 min on 32 vCPUs (AMD EPYC).", "Together these used 447 vCPU-hours."]}}